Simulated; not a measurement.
{"formula": "K3IrBr6", "space_group": "P2_1/c", "property": "Bader charges", "method": {"name": "r²SCAN+rVV10, with Bader's analysis of the density", "program": "our DFT code", "known_error": "In our tests on over 100 crystals, our DFT code's and VASP's mean charges of an element differed by 0.01 e in the median, and by about 0.3 e at most, in perchlorates, where our DFT code's match a calculation with all the electrons."}, "notes": ["A Bader charge is not an oxidation state: in a salt it's usually smaller, and in an alloy it also counts how the atoms share the space.", "Our own script averages the atoms' charges, and gives any maximum of the density on a bond between two like atoms of a non-metal or metalloid to those atoms.", "The values leave out spin–orbit coupling.", "The remaining notes are on the crystal's structure and ground state.", "In our tests on compounds of Rh, Ir, Pd, Pt or Au with oxygen or a halogen, the gap in r²SCAN+rVV10 was typically 30 to 50% narrower than HSE06's, which may itself be too wide.", "With spin–orbit coupling a gap in r²SCAN+rVV10 is usually too narrow, so it needn't be nearer the real one than the gap without."], "structure": {"cell": {"a": 7.339, "b": 7.897, "c": 12.969, "beta": 123.81}, "sites": [["K", "2a", 0, 0, 0], ["K", "4e", 0.2908, 0.0905, 0.7577], ["Ir", "2d", 0.5, 0, 0.5], ["Br", "4e", 0.1743, 0.0214, 0.2812], ["Br", "4e", 0.2681, 0.6598, 0.0533], ["Br", "4e", 0.3994, 0.2246, 0.0518]], "relaxed_in": "r²SCAN+rVV10", "starting_structure": "a calculated one from the Alexandria database"}, "values": {"mean_charges_e": {"K": 0.84, "Ir": 0.74, "Br": -0.55}, "mean_basin_volumes_Å3": {"K": 21.6, "Ir": 16.5, "Br": 38.4}}, "ground_state": {"method": "r²SCAN+rVV10", "program": "our DFT code", "energy_above_hull_meV_per_atom": 32, "magnetic_order": "none"}, "run_times": {"this_property": ["Our DFT code, r²SCAN+rVV10 single point with Bader charges (20 atoms, 72 k-points): 21 s on 16 vCPUs (Intel Xeon)."]}}